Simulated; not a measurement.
{"formula": "C5H9ErN2O8", "space_group": "C222_1", "property": "surface energy and band edges", "of": {"face": "(1 1 1)", "terminations": ["O (out of HO), with O (out of CO) at 0.14 Å, 2 H (out of 3 H) at 0.54 Å, HCO (out of HCO3) at 0.86 Å, H at 1.11 Å, CN at 1.21 Å, CO at 1.38 Å and H2O at 2.02 Å beneath it as cut", "H, with 2 O (out of HCO3) at 0.55 Å, C at 0.78 Å, H (out of 3 H) at 1.01 Å, C (out of CO) at 1.31 Å, H (out of HO) at 1.56 Å and O at 1.81 Å beneath it as cut"]}, "method": {"name": "r²SCAN+rVV10 on a slab", "program": "our DFT code"}, "notes": ["The cut isn't flat, but goes round some atoms.", "The cut breaks 5.0 Er–O (2.25 to 2.37 Å) bonds per nm², for the two new faces together.", "The slab's two sides differ, so its energy and stress are their means, and any pair of numbers is in the order of the terminations.", "The slab is bare and stoichiometric. A learned potential (PET-OMat) chose its cut.", "The remaining notes are on the crystal's structure and ground state.", "Er is calculated as trivalent, with its 4f electrons held in the core, so their moment and levels are left out. Its PAW file is pslibrary's, regenerated with an added f projector that was set by agreement with VASP.", "The gap in r²SCAN+rVV10 is usually too narrow, but the 4f levels that are left out, above all Pr's and Tb's, can really lie inside a wide gap, and make the real one narrower still."], "caution": "Some of these results are doubtful; see the notes after them.", "structure": {"cell": {"a": 6.579, "b": 18.25, "c": 8.317}, "sites": [["N", "8c", 0.1413, 0.0603, 0.1664], ["H", "4a", 0.7463, 0, 0], ["H", "4b", 0, 0.1532, 0.25], ["H", "4b", 0, 0.8117, 0.25], ["H", "8c", 0.16, 0.0048, 0.1725], ["H", "8c", 0.2034, 0.2092, 0.4449], ["H", "8c", 0.2388, 0.0913, 0.0997], ["Er", "4b", 0, 0.3567, 0.25], ["C", "4a", 0.5785, 0, 0], ["C", "4b", 0, 0.0935, 0.25], ["C", "4b", 0, 0.872, 0.25], ["C", "8c", 0.2322, 0.2558, 0.5265], ["O", "8c", 0.0128, 0.4492, 0.429], ["O", "8c", 0.1664, 0.0959, 0.727], ["O", "8c", 0.1735, 0.318, 0.4821], ["O", "8c", 0.1777, 0.2566, 0.1567]], "relaxed_in": "r²SCAN+rVV10", "starting_structure": "a measured one from the Crystallography Open Database", "slab": {"atoms": 250, "thickness_A": 24.8, "surface_cell": {"a": 9.7, "b": 10.6, "gamma": 102.1}}}, "values": {"mean_surface_energy_J_per_m2": null, "ionisation_energy_eV": null, "electron_affinity_eV": null}, "ground_state": {"method": "r²SCAN+rVV10", "program": "our DFT code", "energy_above_hull_meV_per_atom": 123, "magnetic_order_without_4f_moments": "none"}, "notes_on_the_results": {"notes": ["As cut, the slab has an electric field inside, from a polar cut or from charge that passes between its sides, and it wasn't relaxed. Another termination of this face needn't have one. Such a field tilts a slab's levels, and makes its energy depend on its thickness. So its figures are unreliable, and none is given as a value."], "on_the_method": {"known_error": "None applies, since it gives no value."}}, "run_times": {"this_property": ["The learned potential PET-OMat, first guess at the structure, which DFT may not use (50 atoms): 23 s on 4 vCPUs (Intel Xeon).", "The learned potential PET-OMat, screening and relaxations of candidate slabs, 6 runs: from 10 s (at most 128 atoms) to 23 min (at most 200 atoms, 8 faces) on 16 vCPUs (AMD EPYC), summing to 53 min.", "Our DFT code, r²SCAN+rVV10 relaxation in a fixed cell, 4 runs (cell with vacuum): from 74 s (100 atoms, 4 k-points, 10 steps) to 3.6 min (150 atoms, 4 k-points, 15 steps) on 16 vCPUs (Intel Xeon), summing to 10 min.", "Our DFT code, r²SCAN+rVV10 single point, 15 runs: from 6 s (50 atoms, 32 k-points) to 17 min (250 atoms, 36 k-points, cell with vacuum) on 16 vCPUs, summing to 55 min.", "Our DFT code, r²SCAN+rVV10 single point with band energies, 3 runs: from 23 s (50 atoms, 36 k-points, bands at 1 k-point) to 5.4 min (300 atoms, 6 k-points, bands at 10 k-points, cell with vacuum) on 16 vCPUs (Intel Xeon), summing to 7.8 min.", "Our DFT code, r²SCAN+rVV10 single point with band energies (50 atoms, 15 k-points, bands at 1 k-point): 28 s on 4 vCPUs (Intel Xeon).", "Our DFT code, HSE06 single point with band energies (50 atoms, 15 k-points, bands at 1 k-point): 3.1 min on 16 vCPUs (Intel Xeon).", "Our DFT code, HSE06 single point (200 atoms, 2 k-points, cell with vacuum): 70 min on 32 vCPUs (Intel Xeon).", "Together these used 72 vCPU-hours.", "These runs were for 4 cuts of its faces together."]}}